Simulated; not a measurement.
{"formula": "Ti2CrMnIr2Al2", "space_group": "P-4m2", "property": "orbital make-up of the electronic states", "method": {"name": "r²SCAN, with Löwdin's projections of the states", "program": "our DFT code", "known_error": "In our tests on 61 crystals, our DFT code and VASP agreed within 0.05 eV on a centre and 1 point on a share nine times in ten, but another choice of orbitals often changes a share by 10 to 60% of itself, and typically moves a centre by 0.1 eV, or by 0.3 for an early metal's d and 0.7 for a metal's p."}, "notes": ["Our DFT code projects the states on free atoms' orbitals, made orthogonal by Löwdin's method, and our own script averages over energy, so counts and shares are approximate.", "A shell's centre is the mean energy of the middle 80% of its filled states, over all its element's atoms, and its marks are the means around their 10% and 90% points. Its count includes its share of the bonds, so a formally empty shell has one too.", "The shares of the highest filled and the lowest empty state are means over any states that are degenerate with them. Those within 0.3 eV can differ, since a flatter band nearby can outweigh that state.", "The rest of the states lies in shells that aren't named, such as most elements' outer s, or in no orbital, as between the atoms. Most metals' empty p shells aren't projected on, so their neighbours' counts and shares take in part of that weight.", "These states are calculated without spin–orbit coupling, which would split Ir 5d.", "The remaining notes are on the crystal's structure and ground state.", "r²SCAN can choose the wrong magnetic order, or give one to a crystal that really has none."], "caution": "The crystal's structure or ground state is in some doubt; see the notes after the results.", "structure": {"cell": {"a": 4.266, "c": 6.089}, "sites": [["Ti", "2g", 0, 0.5, 0.2638], ["Cr", "1a", 0, 0, 0], ["Mn", "1c", 0.5, 0.5, 0.5], ["Ir", "1b", 0.5, 0.5, 0], ["Ir", "1d", 0, 0, 0.5], ["Al", "2g", 0, 0.5, 0.7405]], "relaxed_in": "r²SCAN", "starting_structure": "a calculated one from the Open Quantum Materials Database"}, "values": {"filled_shells": {"Ti 3d": {"electrons_per_atom": 2.9, "centre_eV": -2.74, "lower_mark_eV": -5.5, "upper_mark_eV": -1.0}, "Cr 3d": {"electrons_per_atom": 5.0, "centre_eV": -2.76, "lower_mark_eV": -4.9, "upper_mark_eV": -1.4}, "Mn 3d": {"electrons_per_atom": 6.1, "centre_eV": -1.27, "lower_mark_eV": -3.5, "upper_mark_eV": -0.6}, "Ir 5d": {"electrons_per_atom": 8.0, "centre_eV": -3.84, "lower_mark_eV": -5.4, "upper_mark_eV": -2.1}, "Al 3p": {"electrons_per_atom": 2.5, "centre_eV": -3.84, "lower_mark_eV": -6.4, "upper_mark_eV": -1.4}}, "shares_within_0.3_eV_of_the_valence_band_top_percent": {"Mn 3d": 46, "Ti 3d": 20, "Ir 5d": 15, "Cr 3d": 6, "Al 3p": 4, "the rest": 9}, "shares_within_0.3_eV_of_the_conduction_band_bottom_percent": {"Cr 3d": 39, "Ti 3d": 31, "Ir 5d": 11, "Mn 3d": 7, "Al 3p": 7, "the rest": 5}, "shares_of_the_highest_filled_state_percent": {"Mn 3d": 47, "Ti 3d": 23, "Ir 5d": 17, "Cr 3d": 2, "the rest": 9}, "shares_of_the_lowest_empty_state_percent": {"Cr 3d": 39, "Ti 3d": 36, "Ir 5d": 9, "Al 3p": 8, "Mn 3d": 5, "the rest": 4}}, "ground_state": {"method": "r²SCAN", "program": "our DFT code", "energy_above_hull_meV_per_atom": 0, "magnetic_order": "antiferromagnetic"}, "notes_on_the_results": {"notes": ["Energies are from the valence-band top, and states are counted down to −12 eV, or −17 for Ti 3d, Cr 3d and Al 3p. A shell may have gaps between its marks, so its centre is a mean and needn't be a level. Weight in a distant band can pull a mark far out, and the centre too.", "The remaining notes are on the crystal's structure and ground state.", "Calculated moments can open a gap as narrow as this crystal's in one that is really a metal, as r²SCAN's do in TaSe₂, though a real gap may also be wider."]}, "run_times": {"this_property": ["Our DFT code, r²SCAN single point with density of states (16 atoms, 175 k-points, 832-point k-mesh for the density of states, spin-polarised): 81 s on 16 vCPUs (AMD EPYC)."]}}